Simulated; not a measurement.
{"formula": "Ag2CdSiSeS3", "space_group": "Cm", "property": "second-order optical susceptibility", "method": {"name": "r²SCAN perturbation theory to third order, for the electrons at low frequency with the ions held", "program": "The DFT code, with our own scripts for the figures over directions", "known_error": "In our tests on CdTe, ZnGeP₂, GaAs and ZnO, whose gaps in r²SCAN are under 1.5 eV, the largest entries were 1.2, 1.2, 1.35 and 3.2 times those measured with infrared light (ZnO's by Zu et al., arXiv:2304.14532), and a smaller entry was far rougher."}, "notes": ["The response has local fields but no excitons, and keeps r²SCAN's own gap, which is about 1.2 eV on its k-mesh, though a mesh can miss the band edges.", "d is half of χ⁽²⁾, in Voigt's notation with x along a, y along b and z normal to both. Symmetry, and Kleinman's at low frequency, gives the entries that aren't listed, and all change sign in the inverted crystal.", "A powder's d is Kurtz and Perry's root mean square over orientations, which ignores phase matching. The largest d is a size, without its sign.", "The remaining notes are on the crystal's structure and ground state.", "r²SCAN puts Cu's and Ag's filled d levels too high, so such a compound's gap is typically 0.6 to 1.1 eV too narrow, and can close."], "structure": {"cell": {"a": 8.005, "b": 7.876, "c": 7.055, "beta": 124.02}, "sites": [["Ag", "4b", 0, 0.2284, 0], ["Cd", "2a", 0.4811, 0, 0.4862], ["Si", "2a", 0.9773, 0, 0.4823], ["Se", "2a", 0.321, 0, 0.7285], ["S", "2a", 0.8676, 0, 0.6972], ["S", "4b", 0.3756, 0.2827, 0.2621]], "relaxed_in": "r²SCAN", "starting_structure": "a calculated one from the Open Quantum Materials Database"}, "values": {"powder_d_pm_per_V": 8.88, "largest_d_with_pump_and_harmonic_polarised_alike_pm_per_V": 19.6, "light_polarised_for_that_d": "at θ = 50° from z and φ = 0° from x", "d_pm_per_V": {"d31": 11.1, "d32": -6.16, "d13": 5.46, "d11": 3.26, "d33": 1.31, "d12": 1.29}, "refractive_indices_for_light_polarised": {"along b": 2.452, "at θ = 50° from z and φ = 180° from x": 2.482, "at θ = 40° from z and φ = 0° from x": 2.515}, "miller_ratio_pm_per_V": 0.064}, "ground_state": {"method": "r²SCAN", "program": "dft", "energy_above_hull_meV_per_atom": 25, "magnetic_order": "none"}, "notes_on_the_results": {"notes": ["Miller's ratio is the powder's d over the cube of the mean linear susceptibility. The run bounds its own numerical error at 0.07 pm/V in an entry of d."]}, "run_times": {"this_property": ["r²SCAN DFPT Raman tensors and χ⁽²⁾ with their ground state (8 atoms, 4×4×4 k-mesh, 567-point k-mesh for the density and further k-points of its own for the field's response): 5.0 min on 16 vCPUs (AMD EPYC)."]}}